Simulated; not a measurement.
{"formula": "PuCl6", "space_group": "R-3", "property": "Bader charges", "method": {"name": "r²SCAN+rVV10, with Bader's analysis of the density", "program": "our DFT code", "known_error": "In our tests on over 100 crystals, our DFT code's and VASP's mean charges of an element differed by 0.01 e in the median, and by about 0.3 e at most, in perchlorates, where our DFT code's match a calculation with all the electrons."}, "notes": ["A Bader charge is not an oxidation state: in a salt it's usually smaller, and in an alloy it also counts how the atoms share the space.", "Our own script averages the atoms' charges, and gives any maximum of the density on a bond between two like atoms of a non-metal or metalloid to those atoms.", "The values leave out spin–orbit coupling.", "The remaining notes are on the crystal's structure and ground state.", "A partly filled 5f shell has several states in r²SCAN, and a calculation can end in one that is up to 0.1 eV per atom above the lowest, with another gap and another ranking of the magnetic orders.", "r²SCAN puts the filled 5f levels of plutonium too high and the empty ones too low, so the real gap may be much wider than r²SCAN's, as it was by 1.5 to 2 eV in our tests of three dioxides.", "With spin–orbit coupling a gap in r²SCAN+rVV10 is usually too narrow, so it needn't be nearer the real one than the gap without.", "r²SCAN+rVV10 can choose the wrong magnetic order, or give one to a crystal that really has none."], "caution": "The crystal's structure or ground state is in some doubt; see the notes after the results.", "structure": {"cell": {"a": 6.248, "c": 17.337}, "sites": [["Pu", "3a", 0, 0, 0], ["Cl", "18f", -0.0047, 0.3163, 0.9175]], "relaxed_in": "r²SCAN+rVV10", "starting_structure": "a calculated one, made by putting other elements into a structure from the Materials Project or the Crystallography Open Database and relaxing it with the learned potential PET-OMat"}, "values": {"mean_charges_e": {"Pu": 2.24, "Cl": -0.37}, "mean_basin_volumes_Å3": {"Pu": 15.9, "Cl": 29.9}}, "ground_state": {"method": "r²SCAN+rVV10", "program": "our DFT code", "energy_above_hull_meV_per_atom": 157, "magnetic_order": "ferromagnetic", "kind_of_order_is_decided_in_this_method": false}, "notes_on_the_results": {"notes": ["The remaining notes are on the crystal's structure and ground state.", "The ground state's moments on plutonium are the spins alone, without the orbital moments that spin–orbit coupling brings. The real moments on plutonium, and their order, may be quite different, or they may vanish.", "The magnetic order is undecided, since the lowest states are too close to rank with confidence.", "The gap depends on the order: in r²SCAN+rVV10 and on the same k-points, another state, with opposed spins and no net moment, has a gap that is 0.08 eV wider."]}, "run_times": {"this_property": ["Our DFT code, r²SCAN+rVV10 single point with Bader charges (7 atoms, 6×6×6 k-mesh, spin-polarised): 30 s on 16 vCPUs (Intel Xeon)."]}}